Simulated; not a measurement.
{"material": "MoTeS on WSe₂", "family": "stacked monolayers of transition-metal dichalcogenides", "design": {"first": "WSe2", "second": "MoTeS"}, "what": "The band offsets of one monolayer on another. The barrier for an electron is the second sheet's conduction edge less the first's, and for a hole the first's valence edge less the second's. Where a sheet's two faces are of different elements, the one named last faces the other sheet. A polar sheet's free structure may be given either way up. No sheet's stability was tested. Structures are Cartesian, in Å.", "method": "Each free sheet is relaxed in r²SCAN+rVV10 within its structure type, after a rough relaxation in PBEsol. Its band edges against the vacuum are HSE06's, with r²SCAN's shift by spin–orbit coupling. A slightly strained common cell, relaxed in r²SCAN+rVV10, adds the dipole that joining makes. It stands for a twisted or incommensurate stack, on which the spacing and binding depend. The sheets' mixing of states and screening of each other are left out, as are excitons, and an alloy is one ordered cell. All is in VASP, without spin polarisation.", "check_against_measurements": {"summary": "Five measured barriers for electrons, all between dichalcogenides of Mo, W or Pt, were missed by 0.07 eV on average, and the difference between two that share a sheet by 0.13 eV, against 0.29 for predicting no change. Three are differences of excitons' energies that neglect their binding, so are probably too small (Baranowski 2017, Catanzaro 2023, Zhao 2024), one is converted from a valence offset (Li 2021, with Goryca 2019's gaps), and the only one from tunnelling spectra was missed by 0.26 eV (Zhang 2025). No polar sheet, no sheet of Zr, Hf or Pd, and no gap or binding energy was checked.", "properties": {"barrier for electrons": {"bar": "missed, with only five measured junctions and four independent changes, where it asks for six of each (their error in a change was 0.13 eV, against 0.29 for predicting none)", "least_change_taken_as_resolved": "0.3 eV"}}, "failed": {"barrier for holes": "an error in a change of 1.12 eV, against a bar of 0.35 and 1.07 for predicting no change, mostly through three doubtful measurements among nine"}}, "first": {"name": "WSe2", "formula": "WSe2", "structure_type": "trigonal prisms, like MoS₂", "edges_against_the_facing_vacuum_eV": {"r2SCAN": {"valence": -5.308, "conduction": -3.622}, "HSE06": {"valence": -5.493, "conduction": -3.472}, "HSE06_with_spin_orbit_shift": {"valence": -5.248, "conduction": -3.527}}, "edges_in_this_cell's_zone": ["K", "K"], "gap_eV": 1.72, "least_direct_gap_eV": 1.72, "vacuum_rise_from_far_to_facing_side_eV": -0.0, "before_relaxing": {"symbols": ["Se", "W", "Se"], "cell": [[3.3667, 0.0, 0.0], [-1.68335, 2.915648, 0.0], [0.0, 0.0, 17.362545]], "positions": [[-0.0, 1.943765, 7.0], [0.0, 0.0, 8.681272], [-0.0, 1.943765, 10.362545]]}, "relaxed": {"symbols": ["Se", "W", "Se"], "cell": [[3.304491, 0.0, 0.0], [-1.652245, 2.861773, 0.0], [0.0, 0.0, 17.333978]], "positions": [[-0.0, 1.907849, 7.0], [-0.0, 0.0, 8.666989], [-0.0, 1.907849, 10.333978]]}}, "second": {"name": "MoTeS", "formula": "MoTeS", "structure_type": "trigonal prisms, like MoS₂", "edges_against_the_facing_vacuum_eV": {"r2SCAN": {"valence": -6.036, "conduction": -4.918}, "HSE06": {"valence": -6.316, "conduction": -4.807}, "HSE06_with_spin_orbit_shift": {"valence": -6.302, "conduction": -4.812}}, "edges_in_this_cell's_zone": ["0.06 Å⁻¹ from Γ", "K"], "gap_eV": 1.49, "least_direct_gap_eV": 1.747, "vacuum_rise_from_far_to_facing_side_eV": 1.564, "before_relaxing": {"symbols": ["S", "Mo", "Te"], "cell": [[3.1571, 0.0, 0.0], [-1.57855, 2.734129, 0.0], [0.0, 0.0, 17.622371]], "positions": [[-0.0, 1.822753, 7.0], [0.0, 0.0, 8.576602], [-0.0, 1.822753, 10.622371]]}, "relaxed": {"symbols": ["S", "Mo", "Te"], "cell": [[3.353592, 0.0, 0.0], [-1.676796, 2.904296, 0.0], [0.0, 0.0, 17.358721]], "positions": [[-0.0, 1.936197, 7.0], [-0.0, 0.0, 8.468787], [-0.0, 1.936197, 10.358721]]}}, "alignment": "type II, with electrons in MoTeS and holes in WSe₂, 0.54 eV apart", "barriers_from_first_into_second_eV": {"electron": -1.177, "hole": 0.946}, "stack": {"principal_strains": [[0.0075, 0.0075], [-0.0073, -0.0073]], "spacing_A": 3.421, "rigid_binding_meV_per_A2": 17.75, "rise_of_second_sheet_by_the_dipole_eV": 0.108, "before_relaxing": {"symbols": ["Se", "W", "Se", "Se", "W", "Se", "Se", "W", "Se", "Se", "W", "Se", "Se", "W", "Se", "Se", "W", "Se", "Se", "W", "Se", "S", "Mo", "Te", "S", "Mo", "Te", "S", "Mo", "Te", "S", "Mo", "Te", "S", "Mo", "Te", "S", "Mo", "Te", "S", "Mo", "Te"], "cell": [[8.808055, 0.0, 0.0], [4.404028, 7.628, 0.0], [0.0, 0.0, 24.031699]], "positions": [[8.808056, 5.085333, 7.0], [7.549762, 6.538286, 8.666989], [8.808056, 5.085333, 10.333978], [3.145734, 3.995619, 7.0], [10.695495, 5.448572, 8.666989], [3.145734, 3.995619, 10.333978], [6.291468, 2.905905, 7.0], [5.033174, 4.358857, 8.666989], [6.291468, 2.905905, 10.333978], [9.437202, 1.81619, 7.0], [8.178908, 3.269143, 8.666989], [9.437202, 1.81619, 10.333978], [3.774881, 0.726476, 7.0], [2.516587, 2.179429, 8.666989], [3.774881, 0.726476, 10.333978], [11.324643, 7.264762, 7.0], [5.662321, 1.089714, 8.666989], [11.324643, 7.264762, 10.333978], [5.662322, 6.175048, 7.0], [0.0, 0.0, 8.666989], [5.662322, 6.175048, 10.333978], [11.005495, 4.892096, 13.672978], [10.376349, 6.708286, 15.141765], [11.005495, 4.892096, 17.031699], [7.859761, 3.802381, 13.672978], [7.230615, 5.618572, 15.141765], [7.859761, 3.802381, 17.031699], [1.568293, 1.622953, 13.672978], [9.747202, 3.439143, 15.141765], [1.568293, 1.622953, 17.031699], [4.714027, 2.712667, 13.672978], [4.084881, 4.528857, 15.141765], [4.714027, 2.712667, 17.031699], [7.230615, 0.533238, 13.672978], [6.601468, 2.349429, 15.141765], [7.230615, 0.533238, 17.031699], [8.488908, 7.071524, 13.672978], [3.455734, 1.259714, 15.141765], [8.488908, 7.071524, 17.031699], [5.343174, 5.98181, 13.672978], [0.31, 0.17, 15.141765], [5.343174, 5.98181, 17.031699]]}, "relaxed": {"symbols": ["Se", "W", "Se", "Se", "W", "Se", "Se", "W", "Se", "Se", "W", "Se", "Se", "W", "Se", "Se", "W", "Se", "Se", "W", "Se", "S", "Mo", "Te", "S", "Mo", "Te", "S", "Mo", "Te", "S", "Mo", "Te", "S", "Mo", "Te", "S", "Mo", "Te", "S", "Mo", "Te"], "cell": [[8.808055, 0.0, 0.0], [4.404028, 7.628, 0.0], [0.0, 0.0, 24.115436]], "positions": [[8.808043, 5.085452, 7.001418], [7.551366, 6.53868, 8.658558], [8.809319, 5.085905, 10.321261], [3.145872, 3.995472, 7.00063], [10.695126, 5.447475, 8.658707], [3.146865, 3.994113, 10.319564], [6.291356, 2.90588, 7.000747], [5.033272, 4.357639, 8.659117], [6.293229, 2.905888, 10.320963], [9.437224, 1.815993, 7.000447], [8.178638, 3.270154, 8.658873], [9.432859, 1.817709, 10.316469], [3.774981, 0.726508, 7.000671], [2.516501, 2.179377, 8.65937], [3.773751, 0.729098, 10.319811], [11.324647, 7.264953, 7.000455], [5.662133, 1.090261, 8.660141], [11.323135, 7.259969, 10.316387], [5.662222, 6.175001, 7.0], [-0.0008, 0.000215, 8.658265], [5.665037, 6.176696, 10.310791], [11.003069, 4.895358, 13.736031], [10.376771, 6.708723, 15.214854], [11.005643, 4.891834, 17.114823], [7.858883, 3.800687, 13.735075], [7.231119, 5.618013, 15.214633], [7.859512, 3.802419, 17.114558], [1.573928, 1.622108, 13.740208], [9.747027, 3.439284, 15.213938], [1.567937, 1.622937, 17.115121], [4.71296, 2.711617, 13.735034], [4.083529, 4.52811, 15.215434], [4.714123, 2.712844, 17.114816], [7.231665, 0.537974, 13.740187], [6.601193, 2.350309, 15.215458], [7.230909, 0.532919, 17.115132], [8.489373, 7.069777, 13.736156], [3.456465, 1.258881, 15.215735], [8.488993, 7.071433, 17.11492], [5.340267, 5.979596, 13.747043], [0.310353, 0.170619, 15.215162], [5.343158, 5.982124, 17.115436]]}}, "run_times": ["r²SCAN+rVV10 relaxation of a free sheet in VASP, on 10×10 k-points, 2 runs (3 atoms): 314 to 472 s each on 16 vCPUs (Intel Xeon).", "r²SCAN and HSE06 bands of a free sheet in VASP, on 18×18 k-points, 2 runs (3 atoms): 209 to 262 s each on 16 vCPUs (Intel Xeon).", "r²SCAN bands of a free sheet with spin–orbit coupling in VASP, on 36×36 k-points, 2 runs (3 atoms): 470 to 575 s each on 16 vCPUs (AMD EPYC, Intel Xeon).", "r²SCAN+rVV10 search for the stack's spacing in VASP, on 3×3 k-points (42 atoms): 1,618 s on 16 vCPUs (AMD EPYC).", "r²SCAN+rVV10 relaxation of the stack in VASP, on 3×3 k-points (42 atoms): 1,319 s on 16 vCPUs (Intel Xeon).", "r²SCAN+rVV10 energy and dipole of the stack in VASP, on 3×3 k-points (42 atoms): 766 s on 16 vCPUs (Intel Xeon).", "r²SCAN+rVV10 energy and dipole of the stack's lower sheet in VASP, on 3×3 k-points (21 atoms): 571 s on 16 vCPUs (AMD EPYC).", "r²SCAN+rVV10 energy and dipole of the stack's upper sheet in VASP, on 3×3 k-points (21 atoms): 275 s on 16 vCPUs (AMD EPYC)."]}